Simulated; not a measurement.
{"formula": "CoNi4Zn5", "space_group": "P4/mmm", "property": "magnetic moments under pressure", "method": {"name": "r²SCAN, from cells of slightly less and more volume with the shape and atoms relaxed, at 0 K", "program": "dft", "known_error": "In our tests of r²SCAN on three strongly magnetic metals, the net moment's fall with pressure was within 12% of the measured one in two of them, but three times too small in YFe₂, and in 29 crystals whose d ln m/d ln V was 1 or more, another meta-GGA found no magnetic order in half, and typically differed by a factor of two in the rest."}, "notes": ["The remaining notes are on the crystal's structure and ground state.", "r²SCAN puts the magnetic metals Cr, Fe and Co too low in energy beside many of their compounds, so one that has been made can seem unstable, most of all where that element is among its competing phases.", "r²SCAN can give a metal moments that are too large, or that the real one lacks, and can choose the wrong order."], "caution": "The crystal's structure or ground state is in some doubt; see the notes after the results.", "values": {"log_moment_slope_with_log_volume": 0.93, "hydrostatic_bulk_modulus_GPa": 163}, "structure": {"cell": {"a": 2.681, "c": 16.253}, "sites": [["Co", "1a", 0, 0, 0], ["Ni", "2g", 0, 0, 0.2033], ["Ni", "2g", 0, 0, 0.401], ["Zn", "1d", 0.5, 0.5, 0.5], ["Zn", "2h", 0.5, 0.5, 0.1051], ["Zn", "2h", 0.5, 0.5, 0.3024]], "relaxed_in": "r²SCAN", "starting_structure": "a calculated one from the Alexandria database"}, "ground_state": {"method": "r²SCAN", "program": "dft", "energy_above_hull_meV_per_atom": 20, "magnetic_order": "ferromagnetic", "kind_of_order_is_decided_in_this_method": false}, "notes_on_the_results": {"notes": ["With 2% less and more volume (steps of 0.02 in ln V), and the shape and atoms relaxed, in the same magnetic order, the pressure changes by +3.41 and −3.09 GPa, which is a bulk modulus of 163 GPa. Each 1% of volume changes a by 0.33% and c by 0.34%.", "The integral of the spin density's size, which is 0.19 μB per atom, changes by −1.92% when squeezed and by +1.81% when stretched, so d ln m/d ln V is 0.93. The net moment changes by −0.029 and +0.029 μB per formula unit.", "The remaining notes are on the crystal's structure and ground state.", "The crystal's relaxation moved far from the starting structure.", "The magnetic order is undecided, since the lowest states are too close to rank with confidence."]}, "run_times": {"this_property": ["r²SCAN relaxation in a fixed cell, 7 runs (10 atoms, 784 k-points, spin-polarised): from 25 s to 45 s (both of those: 3 steps) on 16 vCPUs (Intel Xeon), summing to 3.7 min."]}}